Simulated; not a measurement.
{"formula": "C16H17NO3S", "space_group": "P-1", "property": "relaxed structure and formation energy", "method": {"name": "r²SCAN+rVV10", "program": "dft", "known_error": "On molecular and organic crystals with hydrogen in our tests, none with a Hubbard U, it put 14 formation energies 0.1 eV per atom below their measured enthalpies, and made volumes 5% too small, on average. Its competing phases and elements may have used any of our builds. Put on one zero, their energies agreed within 0.13 meV per atom in nine of ten, but about one magnetic run in fifty ended in another state."}, "notes": ["The hull is built from a list of measured and predicted phases of these elements, in the same method. Most of those were relaxed by a learned potential and then loosely by DFT, which in a few left the potential's cell as it was.", "The formation energy leaves out zero-point energy, which matters with so much hydrogen, and in our tests those of compounds rich in N–H bonds lay 0.06 to 0.19 eV per atom below their measured enthalpies.", "The cohesive energy is relative to free atoms, and not to free molecules.", "An organic compound can lie far above the hull and still keep, since its bonds change only over high barriers.", "The groups are judged by their atoms' distances, and leave out bonds to metals.", "A label such as C1 counts that element's sites, in the structure's order.", "The formation energy is relative to graphite, H₂ molecules, O₂ molecules, N₂ molecules and orthorhombic S₈.", "Our list of phases has no other structure of this formula, so none was compared.", "In a crystal of molecules, the gap in r²SCAN+rVV10 was typically 35 to 45% narrower than by G₀W₀ in our tests."], "values": {"formation_energy_eV_per_atom": -0.204, "energy_above_hull_meV_per_atom": 164, "cohesive_energy_eV_per_atom": 4.93, "band_gap_eV": 3.12, "gap_is_direct": true, "least_direct_gap_eV": 3.12, "density_g_per_cm3": 1.42, "volume_Å3_per_atom": 9.35, "magnetic_order": "none", "covalent_groups_of_non_metals_per_formula_unit": {"C16H17NO3S": 1}, "dimensions_of_bonding": 0, "is_polar": false, "nearest_neighbours_Å": {"H–N": 1.02, "C–H": 1.08, "C–O": 1.22, "C–N": 1.35, "C–C": 1.38, "C–S": 1.79}, "neighbours": {"C1 and C6": "3 C at 1.40 to 1.46 Å", "C2, C3, C4, C5, C8 and C9": "1 H at 1.08 Å and 2 C at 1.38 to 1.41 Å (C–C–C 107 to 121°)", "C7 and C11": "1 N at 1.35 to 1.37 Å and 2 C at 1.38 to 1.46 Å", "C10": "1 O at 1.22 Å, 1 C at 1.46 Å (O–C–C 125°) and 1 S at 1.79 Å", "C12": "2 O at 1.22 and 1.33 Å and 1 C at 1.45 Å", "C13 and C14": "3 H at 1.09 Å and 1 C at 1.50 to 1.52 Å", "C15": "2 H at 1.09 Å (108° apart), 1 O at 1.46 Å and 1 C at 1.50 Å (O–C–C 108°)", "C16": "2 H at 1.09 Å (108° apart), 1 C at 1.52 Å and 1 S at 1.82 Å (C–C–S 111°)", "H1, H2, H3, H4, H5, H6, H7, H8, H10, H11, H12, H13, H14, H15, H16 and H17": "1 C at 1.08 to 1.09 Å", "H9": "1 N at 1.02 Å, facing 1 O at 1.82 Å (N–H···O 163°)", "O1 and O3": "1 C at 1.22 Å", "O2": "2 C at 1.33 and 1.46 Å (115° apart)", "N": "1 H at 1.02 Å and 2 C at 1.35 and 1.37 Å (C–N–C 111°)", "S": "2 C at 1.79 and 1.82 Å (99° apart)"}, "lowest_mixture_of_other_formulas": [{"formula": "C", "share_of_atoms": 0.375}, {"formula": "H2O", "space_group": "R-3", "share_of_atoms": 0.237, "formation_energy_eV_per_atom": -1.067, "structure_is_from": "the Materials Project"}, {"formula": "CH4", "space_group": "I-43m", "share_of_atoms": 0.23, "formation_energy_eV_per_atom": -0.258, "structure_is_from": "the Materials Project"}, {"formula": "(NH4)2S", "space_group": "Fm-3m", "share_of_atoms": 0.109, "formation_energy_eV_per_atom": -0.377, "structure_is_from": "OQMD"}, {"formula": "(NH4)2S5", "space_group": "P2_1/c", "share_of_atoms": 0.049, "formation_energy_eV_per_atom": -0.3, "structure_is_from": "the Materials Project"}], "energy_above_that_mixture_meV_per_atom": 164}, "structure": {"cell": {"a": 7.903, "b": 9.672, "c": 10.047, "alpha": 73.88, "beta": 82.89, "gamma": 74.82}, "sites": [["C", "2i", 0.0056, 0.0587, 0.287], ["C", "2i", 0.0453, 0.3184, 0.9027], ["C", "2i", 0.0487, 0.1887, 0.8674], ["C", "2i", 0.0736, 0.8362, 0.6364], ["C", "2i", 0.0782, 0.4411, 0.8014], ["C", "2i", 0.0872, 0.1792, 0.7303], ["C", "2i", 0.103, 0.042, 0.6898], ["C", "2i", 0.1131, 0.4336, 0.6642], ["C", "2i", 0.1191, 0.3034, 0.6291], ["C", "2i", 0.1768, 0.0467, 0.2121], ["C", "2i", 0.226, 0.8724, 0.5711], ["C", "2i", 0.358, 0.8071, 0.4783], ["C", "2i", 0.3683, 0.5242, 0.303], ["C", "2i", 0.4131, 0.7507, 0.9245], ["C", "2i", 0.4408, 0.6353, 0.3423], ["C", "2i", 0.4785, 0.1345, 0.1065], ["H", "2i", 0.0238, 0.7457, 0.6277], ["H", "2i", 0.0181, 0.3229, 1.0099], ["H", "2i", 0.0248, 0.0935, 0.9468], ["H", "2i", 0.0753, 0.5422, 0.8293], ["H", "2i", 0.138, 0.5283, 0.5837], ["H", "2i", 0.1495, 0.2973, 0.5224], ["H", "2i", 0.2454, 0.5765, 0.2516], ["H", "2i", 0.3039, 0.7797, 0.9974], ["H", "2i", 0.3442, 0.0454, 0.5739], ["H", "2i", 0.3465, 0.4353, 0.3929], ["H", "2i", 0.3597, 0.7463, 0.831], ["H", "2i", 0.4606, 0.7255, 0.253], ["H", "2i", 0.4631, 0.4738, 0.231], ["H", "2i", 0.4284, 0.1289, 0.0122], ["H", "2i", 0.4455, 0.9761, 0.8444], ["H", "2i", 0.4354, 0.415, 0.6076], ["H", "2i", 0.4914, 0.6404, 0.972], ["O", "2i", 0.2424, 0.9541, 0.1476], ["O", "2i", 0.3149, 0.6997, 0.4403], ["O", "2i", 0.4937, 0.8476, 0.4371], ["N", "2i", 0.2405, -0.0033, 0.605], ["S", "2i", 0.2895, 0.1814, 0.2221]], "relaxed_in": "r²SCAN+rVV10", "before_relaxation": {"source": "a measured one from the Crystallography Open Database", "space_group": "P-1", "cell": {"a": 8.094, "b": 9.747, "c": 10.514, "alpha": 76.66, "beta": 81.2, "gamma": 78.14}, "sites": [["C", "2i", 0.0058, 0.0566, 0.2922], ["C", "2i", 0.0604, 0.3139, 0.8988], ["C", "2i", 0.0625, 0.1869, 0.8618], ["C", "2i", 0.069, 0.8415, 0.6311], ["C", "2i", 0.0874, 0.4343, 0.8063], ["C", "2i", 0.094, 0.1781, 0.7307], ["C", "2i", 0.1036, 0.0431, 0.6867], ["C", "2i", 0.1183, 0.4271, 0.676], ["C", "2i", 0.1221, 0.3003, 0.6387], ["C", "2i", 0.1716, 0.0491, 0.2137], ["C", "2i", 0.2188, 0.8777, 0.5673], ["C", "2i", 0.3479, 0.8147, 0.4751], ["C", "2i", 0.3613, 0.5296, 0.3095], ["C", "2i", 0.4142, 0.7548, 0.9099], ["C", "2i", 0.4206, 0.6485, 0.3357], ["C", "2i", 0.4764, 0.1376, 0.1147], ["H", "2i", 0.0242, 0.763, 0.625], ["H", "2i", 0.0404, 0.3182, 0.9874], ["H", "2i", 0.0425, 0.1065, 0.9255], ["H", "2i", 0.0848, 0.52, 0.8319], ["H", "2i", 0.1367, 0.5082, 0.6127], ["H", "2i", 0.1438, 0.2964, 0.55], ["H", "2i", 0.2509, 0.5616, 0.2796], ["H", "2i", 0.3162, 0.7811, 0.9691], ["H", "2i", 0.322, 0.042, 0.577], ["H", "2i", 0.3547, 0.4573, 0.3885], ["H", "2i", 0.3787, 0.7494, 0.8285], ["H", "2i", 0.4278, 0.7217, 0.256], ["H", "2i", 0.4389, 0.4903, 0.2428], ["H", "2i", 0.4436, 0.1303, 0.0319], ["H", "2i", 0.4607, 0.955, 0.847], ["H", "2i", 0.467, 0.3831, 0.6356], ["H", "2i", 0.4758, 0.6632, 0.9484], ["O", "2i", 0.2309, 0.962, 0.146], ["O", "2i", 0.3033, 0.7076, 0.4377], ["O", "2i", 0.4812, 0.8558, 0.4354], ["N", "2i", 0.2368, 0.0005, 0.6023], ["S", "2i", 0.2863, 0.1821, 0.225]]}}, "measured": ["Measured at an unlisted temperature: a = 8.094 Å, b = 9.747 Å, c = 10.514 Å, α = 76.66°, β = 81.20° and γ = 78.14° (Chem.Commun., 2014; COD 7111912). The relaxed volume is 9.4% smaller. In the measured cell, the relaxed fractional coordinates put every atom but H within 0.20 Å of its measured place, and every H within 0.45 Å. A measured place of H is often rough, above all where it was found with X-rays, which hardly see H and put it too near the atom that it is bonded to."], "notes_on_the_results": {"notes": ["DFT reaches this structure both by itself and after a learned potential has taken the relaxation's first steps. No distortion of lower symmetry was looked for, except any that an order of spins or orbitals brings, so the crystal may be unstable against one.", "Its volume ends 9% smaller than in the measured structure from which it began. The calculation leaves out thermal and zero-point expansion.", "The strongest bonds, judged by their lengths, form separate C₁₆H₁₇O₃NS groups, and the shortest contact between those is H–O at 1.82 Å. Between atoms other than H it is O–N at 2.82 Å.", "No moments survive from a start with parallel spins.", "The band gap is direct, at a point near k = (0.08, 0.49, 0.44). Here k is in the reciprocal axes of the conventional cell."]}, "run_times": {"relaxation_and_ground_state": ["The learned potential PET-MAD, first guess at the structure, which DFT may not use (76 atoms): 90 s on 4 vCPUs (AMD EPYC).", "r²SCAN+rVV10 single point, 2 runs (76 atoms, 12 k-points, spin-polarised): 18 to 39 s each on 16 vCPUs.", "r²SCAN+rVV10 relaxation, 5 runs (76 atoms): from 10 s (12 k-points, 2 steps) to 1.8 min (12 k-points, 15 steps) on 16 vCPUs, summing to 4.0 min.", "r²SCAN+rVV10 single point with band energies, 3 runs (76 atoms, 12 k-points): from 16 s (bands at 15 k-points) to 42 s (bands at 65 k-points) on 16 vCPUs (Intel Xeon), summing to 80 s.", "Together these used 1.8 vCPU-hours."]}}